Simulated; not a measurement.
{"formula": "LaMgPd4Sb2", "space_group": "R-3m", "property": "relaxed structure and formation energy", "method": {"name": "r²SCAN", "program": "dft", "known_error": "On compounds other than oxides and halides in our tests, it missed measured formation enthalpies by 0.06 eV per atom and volumes by 1.6% on average. Its competing phases and elements may have used any of our builds. Put on one zero, their energies agreed within 0.13 meV per atom in nine of ten, but about one magnetic run in fifty ended in another state."}, "notes": ["A learned potential took the relaxation's first steps, and DFT finished it. No distortion of lower symmetry was looked for, except any that an order of spins or orbitals brings, so the crystal may be unstable against one.", "The values with spin–orbit coupling rest on a further run, with no atom moved. All the others leave it out.", "The hull is built from a list of measured and predicted phases of these elements, in the same method. Most of those were relaxed by a learned potential and then loosely by DFT, which in a few left the potential's cell as it was.", "In our tests the cohesive energies of 22 transition metals missed by 0.4 eV per atom on average, and a compound carries its elements' errors in proportion.", "The states at the Fermi level are averaged over about 0.1 eV.", "A label such as Pd1 counts that element's sites, in the structure's order.", "Our list of phases has no other structure of this formula, so none was compared."], "values": {"formation_energy_eV_per_atom": -0.777, "energy_above_hull_meV_per_atom": 80, "cohesive_energy_eV_per_atom": 4.17, "band_gap_eV": 0.0, "states_at_fermi_level_per_eV_per_atom": 0.38, "unenhanced_sommerfeld_coefficient_mJ_per_K2_per_mol_of_atoms": 0.89, "density_g_per_cm3": 8.75, "volume_Å3_per_atom": 19.74, "magnetic_order": "none", "formation_energy_with_spin_orbit_eV_per_atom": -0.77, "band_gap_with_spin_orbit_eV": 0.0, "states_at_fermi_level_with_spin_orbit_per_eV_per_atom": 0.38, "dimensions_of_bonding": 3, "is_polar": false, "nearest_neighbours_Å": {"Mg–Pd": 2.57, "Pd–Sb": 2.67, "La–Pd": 3.2}, "neighbours": {"La": "8 Pd (6 at 3.20 and 2 at 3.69 Å) and 6 Sb at 3.51 Å", "Mg": "8 Pd (2 at 2.57 and 6 at 2.72 Å) [cube]", "Pd1": "3 Mg at 2.72 Å, 4 Sb (1 at 2.80 and 3 at 2.96 Å), 6 Pd (3 at 3.00 and 3 at 3.21 Å) and 1 La at 3.69 Å", "Pd2": "1 Mg at 2.57 Å, 3 Sb at 2.67 Å, 3 La at 3.20 Å and 3 Pd at 3.21 Å", "Sb": "7 Pd (3 at 2.67, 1 at 2.80 and 3 at 2.96 Å), 3 Mg at 3.35 Å and 3 La at 3.51 Å"}, "lowest_mixture_of_other_formulas": [{"formula": "Mg2Pd5Sb", "space_group": "Pbam", "share_of_atoms": 0.444, "formation_energy_eV_per_atom": -0.639, "structure_is_from": "Alexandria"}, {"formula": "La3Pd6Sb5", "space_group": "Pmmn", "share_of_atoms": 0.389, "formation_energy_eV_per_atom": -0.994, "structure_is_by_analogy": true}, {"formula": "LaPdSb", "space_group": "P6_3/mmc", "share_of_atoms": 0.125, "formation_energy_eV_per_atom": -1.268, "structure_is_from": "the Materials Project"}, {"formula": "MgPdSb", "space_group": "F-43m", "share_of_atoms": 0.042, "formation_energy_eV_per_atom": -0.668, "structure_is_from": "the Materials Project"}], "energy_above_that_mixture_meV_per_atom": 80}, "structure": {"cell": {"a": 4.549, "c": 26.442}, "sites": [["La", "3a", 0, 0, 0], ["Mg", "3b", 0, 0, 0.5], ["Pd", "6c", 0, 0, 0.1394], ["Pd", "6c", 0, 0, 0.4027], ["Sb", "6c", 0, 0, 0.2453]], "relaxed_in": "r²SCAN", "before_relaxation": {"source": "a calculated one from the Alexandria database", "space_group": "R-3m", "cell": {"a": 4.584, "c": 26.399}, "sites": [["La", "3a", 0, 0, 0], ["Mg", "3b", 0, 0, 0.5], ["Pd", "6c", 0, 0, 0.1382], ["Pd", "6c", 0, 0, 0.4014], ["Sb", "6c", 0, 0, 0.2456]]}}, "notes_on_the_results": {"notes": ["The formation energy is relative to double hcp La, hcp Mg, fcc Pd (ferromagnetic in r²SCAN, unlike the real metal; the moments lower that metal by about 10 meV per Pd atom) and rhombohedral Sb.", "No lower state came from starting with parallel spins."]}, "run_times": {"relaxation_and_ground_state": ["The learned potential PET-MAD, first guess at the structure, which DFT may not use (8 atoms): 14 s on 4 vCPUs (Intel Xeon).", "r²SCAN single point, 5 runs (8 atoms): from 7 s (256 k-points, light settings) to 19 s (722 k-points) on 4 vCPUs (AMD EPYC), summing to 61 s.", "r²SCAN relaxation (8 atoms, 256 k-points, 6 steps): 26 s on 4 vCPUs (AMD EPYC).", "r²SCAN single point with band energies (8 atoms, 338 k-points, bands at 156 k-points): 8 s on 16 vCPUs (AMD EPYC).", "r²SCAN single point with density of states (8 atoms, 196 k-points, 1,568-point k-mesh for the density of states): 9 s on 16 vCPUs (AMD EPYC).", "r²SCAN+SOC single point with density of states (8 atoms, 196 k-points, 1,568-point k-mesh for the density of states): 22 s on 16 vCPUs (AMD EPYC).", "Together these used 17 vCPU-minutes."]}}